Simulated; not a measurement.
{"formula": "MnPtAuZn", "space_group": "P4mm", "property": "altermagnetism and spin splitting", "method": {"name": "r²SCAN", "program": "dft", "known_error": "Its classing of a given order agreed with a second analysis for all 137 antiferromagnets in our tests, so it is as sure as the calculated order and structure."}, "notes": ["In the calculated order, spins are opposed in all of the Mn–Mn pairs at 2.87 Å and in none at 4.06 Å. The real crystal's pattern can be another.", "The values leave out spin–orbit coupling.", "The remaining notes are on the crystal's structure and ground state.", "r²SCAN can give a metal moments that are too large, or that the real one lacks, and can choose the wrong order."], "structure": {"cell": {"a": 2.87, "c": 7.367}, "sites": [["Mn", "1a", 0, 0, 0], ["Pt", "1b", 0.5, 0.5, 0.2397], ["Au", "1b", 0.5, 0.5, 0.7324], ["Zn", "1a", 0, 0, 0.4741]], "relaxed_in": "r²SCAN", "starting_structure": "a calculated one from the Alexandria database"}, "values": {"is_altermagnet": false, "largest_spin_moment_within_a_sphere_μB": 4.06}, "ground_state": {"method": "r²SCAN", "program": "dft", "energy_above_hull_meV_per_atom": 8, "magnetic_order": "antiferromagnetic"}, "notes_on_the_results": {"notes": ["It isn't an altermagnet, since a translation takes one spin's atoms to the other's, which makes the two spins' bands the same at every k-point. None of the orders that were searched is one."]}}